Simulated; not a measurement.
{"formula": "MgAl2O4", "space_group": "Fd-3m", "property": "a dopant's or impurity's charge states, levels and formation energy", "of": {"defect": "Zn on Mg's site"}, "series": ["Guests on Mg's site in MgAl2O4 (Fd-3m)", "Zn on Mg's site in different crystals"], "results": {"r²SCAN": {"method": {"name": "r²SCAN supercell at one k-point, searched from several starting structures in PBEsol, corrected for its size, and set against HSE06's band edges, with the energies of the states that are stable or nearly so from a larger supercell of 182 atoms", "program": "VASP 6.6.1 for the supercells and the alignment of the band edges, and our DFT code for the host's permittivities, gap in HSE06 and competing phases, with our own scripts for the search, the relaxations and the size correction", "known_error": "As it's run here, against 16 measured levels of s and p elements on a site (12 in Si or Ge), this method was 0.09 eV off on average, or 7% of the gap (34% at worst), where guessing mid-gap is 31% off. That passed our mark. It gave no value for 2 more. The tests of the method as it's run here weren't blind: the calculation, and our rules for which values count, were refined after results on those cases had been seen, though nothing was fitted to them. Formation energies were checked only for 8 interstitial 3d metals in Si, and were 0.43 eV (16%) from measured ones on average, and mostly too low.", "formation_energies": "They are VASP's, all lowered by 0.10 eV, which is our DFT code's difference from it on single points at a charge of 0, each with its own elements. That is because VASP's PAW files here are lighter."}, "values": {"host_band_gap_in_HSE06_eV": 7.18, "stable_charges": [0], "transition_levels": [], "formation_energy_with_fermi_level_at_valence_band_top_eV": {"0": -0.02, "-1": 7.94}, "formation_energy_with_fermi_level_in_mid_gap_eV": -0.02, "growth_for_these_energies": {"favours_the_defect": "most", "chemical_potentials_from_elements_at_0_K_eV": {"Zn": 0.0, "Mg": -2.5}, "in_equilibrium_with": ["solid ZnAl₂O₄ from the Materials Project"]}}, "bader_charges": {"method": "Bader's partition of r²SCAN's density in our DFT code, on VASP's structures and spins, in units of e. They are usually much smaller than formal charges.", "by_the_cell's_charge": {"0": {"guest": 1.33, "atom_that_it_replaces": 1.75, "nearest_neighbours": [{"element": "O", "count": 4, "mean_charge": -1.63, "in_the_perfect_crystal": -1.73}]}}}, "second_code": {"method": "Our DFT code repeated the stable states in r²SCAN as single points on VASP's structures and spins, with its own PAW files and its own energies of the elements. It then searched each for a lower electronic state, with the spin free and the atoms held. The structures, the band edges, any change in a larger supercell and any hydrogen-like estimate are taken from the first calculation, so those aren't checked. For a localised carrier only the closed shell at its structure was repeated, since its energy is taken from that.", "formation_energy_from_the_elements_in_mid_gap": {"VASP_eV": 2.58, "dft_eV": 2.48, "difference_as_percent": -4.0}, "search_by_charge": {"0": "It found no state more than 0.05 eV lower."}}}, "HSE06": {"method": {"name": "HSE06 supercell at one k-point, with the atoms relaxed from where r²SCAN left them after a search in PBEsol, and also from where the other hybrid did, and corrected for its size, with r²SCAN's changes of energy in a larger supercell of 182 atoms", "program": "Our DFT code, after the semilocal runs in VASP 6.6.1, with our own scripts for the search, the relaxations and the size correction", "known_error": "As it's run here, against 18 measured levels of s and p elements on a site (13 in Si or Ge), this method was 0.08 eV off on average, or 9% of the gap (36% at worst), and mostly too high, where guessing mid-gap is 32% off. That passed our mark. The tests of the method as it's run here weren't blind: the calculation, and our rules for which values count, were refined after results on those cases had been seen, though nothing was fitted to them."}, "values": {"stable_charges": null, "transition_levels": null}, "second_code": {"method": "For a random sample, VASP repeated this study in HSE06 with its own PAW files, from the same structures of r²SCAN's, which it relaxed. It shares the host's gap, the step from the supercell's k-point to the valence-band top, the permittivity and r²SCAN's changes in a larger supercell. It tried only the spins that r²SCAN had, and made no search for a lower state.", "no_value": "Its levels aren't settled, since the study in r²SCAN, with self-interaction taken out, traps a hole on it, and the hybrid binds it less than that study does, and by under 0.6 eV if at all, starting from a structure from that study."}}, "DD-RSH-CAM": {"method": {"name": "DD-RSH-CAM supercell at one k-point, with the atoms relaxed from where r²SCAN left them after a search in PBEsol, and corrected for its size, with r²SCAN's changes of energy in a larger supercell of 182 atoms", "program": "Our DFT code, after the semilocal runs in VASP 6.6.1, with our own scripts for the search, the relaxations and the size correction", "known_error": "As it's run here, against 16 measured levels of s and p elements on a site (13 in Si or Ge), this method was 0.10 eV off on average, or 10% of the gap (42% at worst), and mostly too high, where guessing mid-gap is 31% off. That passed our mark. It gave no value for 2 more. The tests of the method as it's run here weren't blind: the calculation, and our rules for which values count, were refined after results on those cases had been seen, though nothing was fitted to them."}, "values": {"host_band_gap_eV": 9.23, "stable_charges": null, "transition_levels": [{"charges": "+1/0", "above_valence_band_eV": null, "below_conduction_band_eV": null}]}, "second_code": {"method": "For a random sample, VASP repeated this study in DD-RSH-CAM with its own PAW files, from the same structures of r²SCAN's, which it relaxed. It shares the host's gap, the step from the supercell's k-point to the valence-band top, the permittivity and r²SCAN's changes in a larger supercell. It tried only the spins that r²SCAN had, and made no search for a lower state."}}}, "agreement": "This defect has settled charges or levels only in r²SCAN, so no other functional confirms them.", "formation_energy_from_the_elements_in_mid_gap": {"about": "The guest comes from its element at 0 K, and any atom that it replaces returns to its own, so no compound limits their chemical potentials. The Fermi level is in the middle of HSE06's gap, and each method has its own lowest charge there. The elements have r²SCAN's structures and magnetic orders in each method, but for weak moments and moves worth under 0.05 eV, and any change that r²SCAN found in a larger supercell is added in each. Unless it's noted otherwise, the r²SCAN and rev-vdW-DF2 values are VASP's, shifted by our DFT code's difference from it on single points in r²SCAN. The HSE06 value comes from the same code and supercells as its levels, with no dispersion forces. The rev-vdW-DF2 value comes from single points in VASP on r²SCAN's structures and spins, at each charge within 0.5 eV of the lowest in r²SCAN. HSE06's and rev-vdW-DF2's formation energies haven't been checked against measurements.", "r²SCAN": {"program": "VASP, shifted towards our DFT code", "charge": 0, "energy_eV": 2.48}, "HSE06": {"no_value": "It isn't settled in this method."}, "rev-vdW-DF2": {"program": "VASP, shifted towards our DFT code", "charge": 0, "energy_eV": 2.5}, "agreement": {"on_the_sign": "they agree", "spread_eV": 0.02, "spread_as_percent_of_the_mean_size": 1}}, "explaining_quantities": {"about": "These are for the first supercell, and the charges that came out stable, except those whose energy is only an estimate. Each functional relaxes from the last one's structure, and stops once it's predicted to gain under 8 meV more (16 in r²SCAN, after its first step), so distances may be a few hundredths of an Å off its own minimum, or still the last one's. One k-point can split bonds that should be equal, by as much as 6% for a soft centre in a narrow gap, and so a splitting of that size doesn't show a real distortion. A guest's move off its site may be false too. Orbitals are Kohn–Sham ones at the supercell's one k-point, which misses the band edges, and count from that functional's own valence-band top with no correction for the cell's charge, so they aren't transition levels. The nearest atoms needn't all be bonded.", "host_band_edges_on_r²SCAN's_structure_with_the_mean_potentials_aligned": {"r²SCAN": {"valence_band_top_eV": 0.0, "conduction_band_bottom_eV": 6.2}, "HSE06": {"valence_band_top_eV": -0.86, "conduction_band_bottom_eV": 6.32}}, "host_static_permittivity_in_r²SCAN_principal_values": [8.0, 8.0, 8.0], "r²SCAN": {"moments_and_shares": "within VASP's atomic spheres", "nearest_atoms_of_the_replaced_atom_Å": {"O": [1.94, 1.94, 1.94, 1.94]}, "by_charge": {"+1": {"is_settled": false, "nearest_atoms_Å": {"O": [1.91, 1.91, 1.91, 1.95]}, "guest_off_its_site_Å": 0.04, "largest_move_of_a_host_atom_Å": 0.07, "percent_of_the_trapped_carrier_on_the_guest": 23}, "0": {"no_atom_moved_in_this_functional": true, "nearest_atoms_Å": {"O": [1.94, 1.95, 1.95, 1.95]}, "guest_off_its_site_Å": 0.0, "largest_move_of_a_host_atom_Å": 0.01, "the_cell's_moment_μB": 0, "highest_filled_orbital": {"eV": 0.13, "percent_on_the_guest": 12}, "lowest_empty_orbital": {"eV": 6.83, "percent_on_the_guest": 8}}}}, "HSE06": {"moments_and_shares": "Hirshfeld's and Voronoi's, in our DFT code", "nearest_atoms_of_the_replaced_atom_Å": {"O": [1.94, 1.94, 1.94, 1.94]}, "by_charge": {"0": {"is_settled": false, "no_atom_moved_in_this_functional": true, "nearest_atoms_Å": {"O": [1.94, 1.95, 1.95, 1.95]}, "guest_off_its_site_Å": 0.0, "largest_move_of_a_host_atom_Å": 0.01, "the_cell's_moment_μB": 0, "highest_filled_orbital": {"eV": 0.08, "percent_on_the_guest": 5}, "lowest_empty_orbital": {"eV": 7.86, "percent_on_the_guest": 5}}}}, "DD-RSH-CAM": {"moments_and_shares": "Hirshfeld's and Voronoi's, in our DFT code", "nearest_atoms_of_the_replaced_atom_Å": {"O": [1.95, 1.95, 1.95, 1.95]}, "by_charge": {"+2": {"is_settled": false, "nearest_atoms_Å": {"O": [1.82, 1.82, 1.95, 1.98]}, "guest_off_its_site_Å": 0.48, "largest_move_of_a_host_atom_Å": 0.91, "the_cell's_moment_μB": 0, "highest_filled_orbital": {"eV": 0.31, "percent_on_the_guest": 1}, "lowest_empty_orbital": {"eV": 8.37, "percent_on_the_guest": 2}}, "+1": {"is_settled": false, "nearest_atoms_Å": {"O": [1.88, 1.89, 1.89, 2.26]}, "guest_off_its_site_Å": 0.27, "largest_move_of_a_host_atom_Å": 0.12, "the_cell's_moment_μB": 1, "moment_on_the_guest_μB": 0.04, "highest_filled_orbital": {"eV": -0.04, "percent_on_the_guest": 1}, "lowest_empty_orbital": {"eV": 4.11, "percent_on_the_guest": 8}}, "0": {"is_settled": false, "nearest_atoms_Å": {"O": [1.96, 1.96, 1.96, 1.96]}, "guest_off_its_site_Å": 0.0, "largest_move_of_a_host_atom_Å": 0.01, "the_cell's_moment_μB": 0, "highest_filled_orbital": {"eV": 0.04, "percent_on_the_guest": 2}, "lowest_empty_orbital": {"eV": 9.98, "percent_on_the_guest": 5}}}}}, "structure": {"host": {"relaxed_in": "r²SCAN", "relaxed_by": "our DFT code", "origin_choice": 2, "cell": {"a": 8.085}, "sites": [["Mg", "8a", 0.125, 0.125, 0.125], ["Al", "16d", 0.5, 0.5, 0.5], ["O", "32e", 0.2636, 0.2636, 0.2636]], "starting_structure": "a measured one from the Crystallography Open Database"}, "defect_in_r²SCAN": {"supercell_vectors_Å": [[-8.085, -4.042, 4.042], [-4.042, 4.042, 8.085], [-4.042, 8.085, -4.042]], "the_16_nearest_atoms_from_the_guest_by_charge_Å": {"+1, not settled": [["O", 1.14, 1.09, 1.08], ["O", -1.08, -1.15, 1.08], ["O", -1.08, 1.08, -1.15], ["O", 1.12, -1.13, -1.13], ["Al", -3.02, 0.97, -1.03], ["Al", 1.03, 3.03, 0.98], ["O", -3.11, 0.87, 0.87], ["Al", -0.98, 3.03, -1.04], ["Al", -3.03, -1.03, 0.97], ["Al", -0.98, -1.03, 3.03], ["Al", 1.03, 0.99, 3.03], ["O", -0.88, 3.12, 0.87], ["O", -0.89, 0.89, 3.13], ["Al", 3.07, 0.99, 0.99], ["Al", -0.99, 0.99, -3.08], ["O", 0.91, -0.91, 3.13]], "0": [["O", -1.12, 1.12, -1.12], ["O", 1.12, 1.12, 1.12], ["O", 1.12, -1.12, -1.12], ["O", -1.12, -1.12, 1.12], ["Al", -3.04, 1.0, -1.01], ["Al", 3.03, -1.01, -1.01], ["Al", -1.01, -1.01, 3.03], ["Al", 3.04, 1.01, 1.01], ["Al", -1.01, 1.01, -3.04], ["Al", 1.01, 1.01, 3.04], ["Al", -1.01, 3.04, -1.01], ["Al", -1.01, -3.04, 1.01], ["Al", 1.01, -3.04, -1.01], ["Al", 1.01, 3.04, 1.01], ["Al", 1.01, -1.01, -3.04], ["Al", -3.04, -1.01, 1.01]]}}}, "notes": {"on all the methods": ["Charges from +2 to −2 were calculated, in a supercell of 84 atoms whose images lie 9.9 Å apart. There, at one mean-value k-point, away from Γ, VASP relaxed 22 defect structures with PBEsol, and then, with r²SCAN, the best at each charge that the defect held. A relaxation stops, often at its first step in the second functional, once it is predicted to gain under 4 meV more in the first or 8 meV in the second (16 after its first step), and that gain is counted. One that runs out of steps may have up to 50 meV left. The size correction (after Kumagai and Oba) uses a static permittivity of 8.0. Of the structures in PBEsol, 4 began from random distortions, at a charge of 0. Where PBEsol left other forms near the best there, the lowest few were relaxed in r²SCAN too. Last, two in PBEsol began from the best structure of a nearby charge. That stage found no clearly lower state that is counted.", "An electron that might trap itself beside it wasn't sought.", "Every value leaves out spin–orbit coupling, which in r²SCAN hardly changes the host's gap.", "The host was relaxed with its symmetry kept. On a coarser k-mesh that both codes took, VASP's gap with the supercell's PAW files differs from our DFT code's in HSE06 by −0.018 eV (−0.3%), and in DD-RSH-CAM by −0.079 eV (−0.9%). The conduction-band bottom is set by our DFT code's gap, so depths below it from VASP's cells would change by as much against VASP's own.", "DD-RSH-CAM's share of exact exchange comes from the electronic permittivity in r²SCAN, and wasn't made self-consistent. Fitted to the screening in the random-phase approximation on r²SCAN's bands, its inverse range is 1.50 Å⁻¹.", "The search can still miss a lower structure. In 91 settled defects of a random sample, twelve further random starting structures at each charge that they held lowered the least energy at some Fermi level by over 0.1 eV in 11, in r²SCAN's first supercell. The median of those falls was 0.4 eV (17% of the gap), and the largest 1.9 eV. Counting unstable charges too, 27 of 424 states fell by over 0.1 eV. This record's values include no such further random structures.", "To scale any error here, 0.1 eV is 1.4% of this crystal's gap in HSE06. The tests and other runs of ours that the methods' notes cite mostly used earlier builds of the programs."], "on r²SCAN": ["Aligned by the mean electrostatic potential, HSE06's valence-band top lies 0.86 eV below r²SCAN's, and its conduction-band bottom 0.11 eV above r²SCAN's, whose gap is 6.20 eV with the supercell's settings. Unless it is said below, a deep level stays put while those edges move, so its depth changes by that edge's shift.", "With r²SCAN, VASP also relaxed the states that are stable or nearly so in a larger supercell, of 182 atoms whose images lie 12.8 Å apart, and corrected them likewise. That changed their energies by +0.05 eV at +1 with the hole trapped and 0.00 eV at 0. The results include those changes, while the structures and the relaxation that follows a capture are the first cell's. Any other charge takes the change of the nearest one that was repeated without a trapped carrier. Counting from the valence-band top, the first cell alone gave (+1/0) at 0.84 eV. Not all of that is settled.", "At a charge of 0, it has 4 O at 1.94 Å, where Mg had 4 O at 1.94 Å. At a charge of +1 the defect has the localised hole. 34% of its orbital is on one O, with 23% on one Zn and 8% on another O nearby. The first O's 3 bonds to Al, of 1.92 Å, lengthen by 0.07 Å, and its bond to Zn, of 1.95 Å, hardly changes.", "The following capture's numbers are only for information, and aren't settled, since the energy of one of its two charges isn't. At a charge of +1 the defect can capture an electron from the conduction-band bottom, which frees 6.39 eV. The atoms then move, by 0.9 amu^½ Å in mass-weighted distance, and give 0.83 eV to phonons, so the emission peaks at 5.56 eV. Of that relaxation, 0.43 eV is the correction for the cell's size, mostly for the ions' polarisation beyond it. The motion and its forces are only those within the cell. By the forces that set off that motion, the phonons' mean energy is 84 meV, and so the Huang–Rhys factor is 9.9. That makes the band 0.62 eV wide at half its height in the cold, and 0.64 eV at 300 K. The two states' parabolas cross 9.3 eV up, which is the classical barrier to capture without light. Any error in HSE06's gap passes into these energies.", "A hole traps itself beside it by 0.79 eV, and in the perfect crystal by 0.67 eV, so the defect hardly binds it, and the energy and levels at a charge of +1 aren't counted.", "These numbers aren't settled, and are only for information. With the Fermi level at the valence-band top, the formation energy came out at 1.12 eV at a charge of +2 and −0.81 eV at +1. A localised carrier's energy is from an orbital of the distorted cell without it, and moves with its band edge from r²SCAN to HSE06. Counted from the valence-band top, the runs put the level (+1/0) at 0.79 eV.", "O₂ is taken as no richer than at 1000 K and 1 bar, and all else is at 0 K. When neutral it costs about nothing, so it mixes freely with the host.", "At a charge of −1, where it isn't stable, the last carriers may be the band's own, which only so small a cell holds near the defect. In GaN, two holes that spread as far over their neighbours as this one still came out about 0.2 eV too deep, or 6% of its gap, in the larger supercell. HSE06 often makes so wide a gap too narrow, by a few tenths of an eV or, in the widest, by over 2 eV, so levels may lie further from one edge or both than is given, and one just inside the true gap may be missed. The edges' error also passes into the formation energies of charged states, and of those with a shallow or localised carrier.", "The chemical potentials rest on energies at 0 K in r²SCAN, by our DFT code, of the elements, the host and any competing phases, each relaxed within its symmetry and searched for lower magnetic states in small cells. Those phases were picked from lists of known and predicted crystals by earlier calculations and learned potentials' estimates, so one may have been missed. Unmeasured cells that seem to be only the host with a little of the guest weren't counted.", "The formation energy depends only on the difference between the two chemical potentials, and other pairs may give the same.", "Only the nearest neighbours are listed, so longer bonds may be left out."], "on HSE06": ["Our DFT code then relaxed the perfect cell and six of the defect's structures in HSE06, on the same lattice. The perfect cell's atoms hardly moved. The valence-band top and the gap of 7.18 eV are HSE06's by our DFT code for the crystal's own cell, whose atoms were relaxed likewise, but on a k-mesh and with its symmetry kept. That hardly changed the gap.", "At each structure's end our DFT code searched for a lower electronic state, with the net spin free. The atoms were held in that search, so it can miss a state that is lower only once they have moved. For the states that count it found none more than 0.03 eV lower.", "At a charge of +1 the defect was also relaxed from the structure and spin that it has in DD-RSH-CAM, which gave no clearly lower state that it holds tightly.", "With r²SCAN, VASP also relaxed the states that are stable or nearly so in a larger supercell, of 182 atoms whose images lie 12.8 Å apart, and corrected them likewise. That changed their energies by +0.05 eV at +1 and 0.00 eV at 0. HSE06 wasn't run in that cell, and its energies at those charges are given the same changes. Any other charge takes the change of the nearest one that was repeated without a trapped carrier. Where its own hole is spread and not trapped, that state takes the change of the one without it.", "Its levels in HSE06 aren't settled, since the study in r²SCAN, with self-interaction taken out, traps a hole on it, and the hybrid binds it less than that study does, and by under 0.6 eV if at all, starting from a structure from that study.", "Counting from the valence-band top, the study from r²SCAN's energies, in the same gap, has (+1/0) at 0.79 eV. That study's energy at a charge of +1 isn't plain r²SCAN's, whose self-interaction tends to spread a carrier. The trapped hole's energy is taken from its orbital, as calculated in the same structure without that carrier. Not all of that study's levels are settled.", "These further numbers aren't settled. By HSE06's own states, at +2, +1, 0 and −1, (+1/0) lies 0.09 eV above the valence-band top. The energy of so spread a hole depends on the cell. At its one k-point, the perfect crystal's highest filled level lies 0.01 eV below the valence-band top, and the hole gains up to 0.17 eV by exchange with itself."], "on DD-RSH-CAM": ["Our DFT code then relaxed the perfect cell and five of the defect's structures in DD-RSH-CAM, on the same lattice. The perfect cell's atoms moved by up to 0.01 Å, which gained 0.05 eV, and the defect's structures were given the same moves beforehand. The valence-band top and the gap of 9.24 eV are DD-RSH-CAM's by our DFT code for the crystal's own cell, whose atoms were relaxed likewise, but on a k-mesh and with its symmetry kept. That narrowed the gap by 0.02 eV. DD-RSH-CAM's share of exact exchange falls from 100% at short range to 34% at long range, which is the inverse of the crystal's electronic permittivity, and is half way between at 0.3 Å.", "The study in r²SCAN has these doubts. A hole traps itself beside it by 0.79 eV, and in the perfect crystal by 0.67 eV, so the defect hardly binds it, and the energy and levels at a charge of +1 aren't counted. The hybrid started only from its structures, so a level beside a charge of +1 isn't settled here either.", "At a charge of +2, some of the holes are in a bond between the host's own O atoms. In DD-RSH-CAM the lowest such bond that we found in the perfect crystal, calculated likewise, has its own level (+2/0) 1.51 eV above the valence-band top. The defect's state in DD-RSH-CAM lies 1.17 eV higher than it would with such holes in such bonds far away (by that bond's energy in the first supercell), so they are taken as the host's, and that method counts no charge from +2 up. Whether a charge more positive than +1 is stable isn't known.", "At each structure's end our DFT code searched for a lower electronic state, with the net spin free. The atoms were held in that search, so it can miss a state that is lower only once they have moved. For the states that count it found none more than 0.03 eV lower.", "With r²SCAN, VASP also relaxed the states that are stable or nearly so in a larger supercell, of 182 atoms whose images lie 12.8 Å apart, and corrected them likewise. That changed their energies by +0.05 eV at +1 and 0.00 eV at 0. DD-RSH-CAM wasn't run in that cell, and its energies at those charges are given the same changes. Any other charge takes the change of the nearest one that was repeated without a trapped carrier. Where its own hole is spread and not trapped, that state takes the change of the one without it.", "As the Fermi level rises through the gap, the defect's charge seems to go from +2 to +1, then 0. (+2/+1) isn't settled, and came out 0.49 eV above the valence-band top and 8.75 eV below the conduction-band bottom. (+1/0) isn't settled, and came out 1.37 eV above the valence-band top and 7.87 eV below the conduction-band bottom. No negative state was found to be stable in the gap (though the crossing (0/−1) lies only 0.24 eV inside the conduction band).", "Counting from the valence-band top, the study from r²SCAN's energies, in HSE06's gap of 7.2 eV, has (+1/0) at 0.79 eV. That puts (+1/0) 6.39 eV below HSE06's conduction-band bottom. That study's energy at a charge of +1 isn't plain r²SCAN's, whose self-interaction tends to spread a carrier. The trapped hole's energy is taken from its orbital, as calculated in the same structure without that carrier. Not all of that study's levels are settled.", "At a charge of 0, it has 4 O at 1.96 Å, where Mg had 4 O at 1.95 Å. At a charge of +1, with one unpaired electron and 72% of the atoms' spin on one O, it has 4 O at 1.88 to 2.26 Å, where Mg had 4 O at 1.95 Å, and lies 0.3 Å off the site. At a charge of +2, it has 4 O at 1.82 to 1.98 Å, where Mg had 4 O at 1.95 Å, and lies 0.5 Å off the site, and 2 O atoms have moved 0.8 to 0.9 Å off their sites, and two O have formed a bond of 1.48 Å.", "The defect's own relaxation in DD-RSH-CAM gained 0.15 eV at +2, 0.35 eV at +1, 0.00 eV at 0 and 0.01 eV at −1. With self-interaction taken out, the study in r²SCAN traps a hole 0.79 eV from the valence-band top, at a charge of +1. Methods can differ by half an eV or more on such a carrier, even on one structure.", "The following capture's numbers are only for information, and aren't settled, since its level isn't. At a charge of +1 the defect can capture an electron from the conduction-band bottom, which frees 7.87 eV. The atoms then move, by 2.5 amu^½ Å in mass-weighted distance, and give 1.69 eV to phonons, so the emission peaks at 6.18 eV. Of that relaxation, 0.45 eV is the correction for the cell's size, mostly for the ions' polarisation beyond it. The motion and its forces are only those within the cell. By the forces that set off that motion, the phonons' mean energy is 72 meV, and so the Huang–Rhys factor is 24. That makes the band 0.82 eV wide at half its height in the cold, and 0.87 eV at 300 K. The two states' parabolas cross 5.7 eV up, which is the classical barrier to capture without light. Any error in DD-RSH-CAM's gap passes into these energies.", "In our tests on oxides of Zn, Cd or main-group metals, DD-RSH-CAM's gap was usually wider than the measured one, in nine of them by 0.7 eV on average. So this gap may be too wide, and levels may lie nearer one edge or both than is given.", "The search can miss holes that are trapped on separate anions, and the hybrid was given a further start for them only where its notes say so, on one choice of atoms. So a state with several holes may lie lower than any here, by some tenths of an eV or more, which would move or add levels on the valence band's side.", "This Zn has no valence electron left to give once the defect's charge is 0, so at +2 the further holes are on the host's atoms.", "Only the nearest neighbours are listed, so longer bonds may be left out."]}, "run_times": ["HSE06 single point, with a search for lower states, in our DFT code (84 atoms): 163 s on 8 vCPUs (AMD EPYC).", "HSE06 relaxation, with a search for lower states, in our DFT code, 7 runs (84 atoms): 75 to 808 s each on 8 vCPUs (AMD EPYC, Intel Xeon).", "HSE06 band edges of the host in our DFT code (14 atoms): 12 s on 16 vCPUs (AMD EPYC).", "HSE06 relaxation of the host's own cell in our DFT code (14 atoms): 20 s on 8 vCPUs (AMD EPYC).", "HSE06 band edges of the host in our DFT code (14 atoms): 80 s on 8 vCPUs (Intel Xeon).", "DD-RSH-CAM single point, with a search for lower states, in our DFT code, 2 runs (84 atoms): 133 to 335 s each on 8 vCPUs (AMD EPYC).", "DD-RSH-CAM relaxation, with a search for lower states, in our DFT code, 6 runs (84 atoms): 305 to 1,537 s each on 8 vCPUs (AMD EPYC, Intel Xeon).", "DD-RSH-CAM band edges of the host in our DFT code (14 atoms): 18 s on 16 vCPUs (AMD EPYC).", "DD-RSH-CAM relaxation of the host's own cell in our DFT code (14 atoms): 108 s on 8 vCPUs (Intel Xeon).", "DD-RSH-CAM band edges of the host in our DFT code (14 atoms): 52 s on 8 vCPUs (AMD EPYC).", "r²SCAN single point, with a search for lower states, in our DFT code, 3 runs (84 atoms): 34 to 106 s each on 8 vCPUs (AMD EPYC, Intel Xeon).", "r²SCAN single point of a reference in our DFT code, 2 runs (2 atoms): 4 to 6 s each on 8 vCPUs (AMD EPYC)."]}